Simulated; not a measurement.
{"formula": "CaAl2", "space_group": "Fd-3m", "property": "relaxed structure and ground state", "method": {"name": "vdW-DF-cx", "program": "VASP 6.6.1", "in_general": "The crystal is relaxed with density functional theory in VASP, a plane-wave PAW code, using vdW-DF-cx, a nonlocal van der Waals functional, with spin. DFT starts from a learned potential's guess (PET-MAD or PET-OMat) where that lies near the starting structure, and from the starting structure too where the guess goes far. A few collinear magnetic orders are tried wherever a moment survives, and the relaxation keeps the starting symmetry unless such an order lowers it. All this is at 0 K, for perfectly ordered crystals, without zero-point energy, spin–orbit coupling or a Hubbard U. VASP gives the energies, forces and stresses, and our own optimiser moves the atoms and the cell, with the stress corrected for the finite cutoff."}, "values": {"volume_Å3_per_atom": 20.97, "density_g_per_cm3": 2.48, "formation_energy_eV_per_atom": -0.363, "band_gap_eV": 0.0, "magnetic_order": "none"}, "structure": {"origin_choice": 2, "cell": {"a": 7.954}, "sites": [["Ca", "8a", 0.125, 0.125, 0.125], ["Al", "16d", 0.5, 0.5, 0.5]], "relaxed_in": "vdW-DF-cx", "starting_structure": "a measured one from the Crystallography Open Database", "before_relaxation": {"space_group": "Fd-3m", "origin_choice": 2, "cell": {"a": 8.02}, "sites": [["Ca", "8a", 0.125, 0.125, 0.125], ["Al", "16d", 0.5, 0.5, 0.5]]}}, "measured": ["Measured at an unlisted temperature: a = 8.020 Å (Zeitschrift für Kristallographie 100, 540, 1939; COD 1010450). Cells that old were often given in kX units, and so may be 0.2% too short. The relaxed volume is 2.5% smaller."], "notes_on_the_results": {"notes": ["Relaxed CaAl₂: space group Fd-3m, 6 atoms in the primitive cell, 20.97 Å³ per atom, 2.48 g/cm³", "Neighbours: Ca has 12 Al at 3.30 Å and 4 Ca at 3.44 Å. Al has 6 Al at 2.81 Å and 6 Ca at 3.30 Å [icosahedron].", "Formation energy: −0.363 eV per atom, from fcc Ca (space group Fm-3m) and fcc Al (space group Fm-3m).", "Magnetism: no moments survive from a start with parallel spins.", "Band gap (vdW-DF-cx): none, so it is a metal. The density of states at the Fermi level, averaged over about 0.1 eV, is 0.46 per eV per atom."]}, "run_times": {"this_calculation": ["VASP, vdW-DF-cx single point, 2 runs (6 atoms): 17 s (4×4×4 k-mesh, spin-polarised, light settings) and 19 s (7×7×7 k-mesh) on 16 vCPUs (AMD EPYC).", "The learned potential PET-OMat, finite-difference Hessian to precondition DFT's relaxation (6 atoms): 8 s on 4 vCPUs (AMD EPYC).", "VASP, vdW-DF-cx relaxation (6 atoms, 6×6×6 k-mesh, 3 steps): 58 s on 16 vCPUs (AMD EPYC).", "VASP, vdW-DF-cx single point with band energies (6 atoms, 7×7×7 k-mesh, bands at 45 k-points): 1.7 min on 16 vCPUs (AMD EPYC).", "Together these used 53 vCPU-minutes."]}}